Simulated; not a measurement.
{"material": "amorphous Hf₉₂Al₈ oxide", "family": "amorphous high-κ oxides", "design": {"base": "Hf", "second": "Al", "second_percent": 8, "third": null, "third_percent": 0, "fourth": null, "fourth_percent": 0, "nitrogen": 0}, "nominal_atomic_percent": {"Al": 2.7, "Hf": 31.08, "O": 66.22}, "method": "One cell of this glass, which learned potentials quenched from the melt and DFT then relaxed. One cell's values scatter about the glass's. Springs kept the hot anions from pairing. So fast a quench leaves more disorder than a real glass has, and the composition may really crystallise or unmix. VASP then calculated the cells in r²SCAN+rVV10 at one k-point, without spin. A cell counts as relaxed if no force is over 0.15 eV/Å. A learned potential proposes how the ions follow a strain or a field, and directions in which it slides are pinned. That can leave one cell's modulus a fifth too high. The moduli are Voigt's averages, an upper bound. Neighbours are counted within 1.32 times the cation's usual distance to its three nearest anions, and their means are over the cations. The mean bond length averages each kind of bond's median. The formation energy is from the elements' crystals and molecules, whose runs had their own cutoff and k-meshes, with no correction. The electrons' responses are plain r²SCAN's. The spectrum is of independent electrons on a finer mesh, with the empty bands raised by HSE06's shift. Tauc's line is fitted where α is 30,000 to 200,000 per cm, and no gap is given where it ends well below the cells' lowest transitions. The index is at 633 nm, from ε∞ in a finite field, with that spectrum's dispersion.", "check_against_measurements": {"summary": "Against measurements on dense films and bulk glasses of oxides and oxynitrides, this method's mean error, and its root-mean-square error in a change, were: density 1% low and 5% (45 cases); Young's modulus 18% low and 21% (29 cases); index 1% high and 3% (34 cases); dielectric constant κ 3% low and 37% (76 cases); Tauc gap 13% low and 23% (31 cases, and 1 with no value). Over amorphous materials of all sorts, they were 1% high and 2% for 50 bond lengths, and 1% high and 13% for 53 coordination numbers. No formation energy or thermal conductivity was compared.", "properties": {"density": {"bar": "met", "least_change_taken_as_resolved": "12%"}, "Young's modulus": {"bar": "missed, with an error in a change of 21% (23% among films), against a bar of 11% and 64% for predicting no change", "least_change_taken_as_resolved": "26%"}, "refractive index": {"bar": "missed, with an error in a change of 4.1% among films, against a bar of 3.5% and 19% for predicting no change", "least_change_taken_as_resolved": "7%"}, "dielectric constant κ": {"bar": "missed, with an error in a change of 37% (45% among films), against a bar of 15% and 90% for predicting no change", "least_change_taken_as_resolved": "57%"}, "Tauc gap": {"bar": "missed, with an error in a change of 23%, against a bar of 9% and 39% for predicting no change", "least_change_taken_as_resolved": "26%"}, "mean bond length": {"bar": "missed, with an error in a change of 2.7% among films, against a bar of 2% and 22% for predicting no change", "least_change_taken_as_resolved": "4%"}, "mean coordination number": {"bar": "missed, with an error in a change of 13% (15% among films), against a bar of 10% and 69% for predicting no change", "least_change_taken_as_resolved": "17%"}}}, "atoms_in_the_cell": {"Al": 2, "Hf": 31, "O": 65}, "density_g_per_cm3": 8.975, "youngs_modulus_gpa": 140.438, "mean_coordination": 6.182, "mean_bond_length_angstrom": 2.085, "formation_energy_ev_per_atom": -3.691, "static_dielectric_constant": 18.828, "refractive_index": 2.056, "tauc_gap_ev": 5.582, "bulk_modulus_gpa": 118.098, "shear_modulus_gpa": 53.94, "electronic_dielectric_constant": 4.109, "hse06_gap_between_levels_at_gamma_ev": 5.646, "failures": [], "structure_from_the_learned_potential": {"cubic_cell_side_angstrom": 10.72, "positions_angstrom": {"Al": [[4.465, 2.17, 3.731], [1.92, 4.117, 10.374]], "Hf": [[8.092, 8.032, 6.26], [1.979, 6.076, 8.205], [9.706, 6.493, 9.809], [2.504, 10.52, 3.291], [8.153, 5.059, 4.554], [5.382, 0.119, 6.05], [10.701, 1.23, 9.269], [9.956, 4.891, 6.977], [5.996, 3.368, 6.429], [0.813, 9.157, 0.808], [10.409, 2.519, 4.281], [3.473, 9.984, 9.379], [3.478, 7.374, 1.6], [4.49, 7.628, 7.196], [7.736, 0.279, 8.331], [5.283, 4.834, 2.88], [0.644, 5.468, 2.516], [10.402, 10.038, 4.378], [8.345, 10.013, 1.06], [5.707, 8.453, 3.689], [7.843, 3.262, 9.125], [0.293, 8.86, 7.984], [7.572, 1.091, 3.678], [5.064, 4.798, 9.991], [8.235, 6.986, 1.972], [2.404, 1.389, 6.395], [2.656, 4.473, 5.447], [6.763, 7.859, 9.181], [1.52, 2.127, 1.624], [5.579, 1.785, 0.538], [8.629, 3.708, 1.432]], "O": [[5.617, 2.75, 2.435], [10.085, 4.288, 5.056], [1.914, 0.064, 1.229], [8.993, 4.905, 8.761], [8.659, 7.809, 8.333], [7.287, 5.21, 2.514], [1.343, 2.424, 10.342], [2.467, 8.098, 7.903], [7.441, 9.673, 9.948], [6.144, 4.738, 4.833], [9.569, 6.169, 3.326], [5.112, 9.091, 8.555], [1.535, 7.042, 1.608], [7.372, 7.425, 4.346], [8.38, 3.035, 3.451], [1.725, 5.586, 4.094], [10.624, 3.395, 2.393], [7.708, 6.8, 10.62], [2.967, 8.542, 0.068], [6.467, 7.201, 7.175], [9.255, 1.031, 4.99], [2.0, 4.211, 1.409], [5.978, 1.942, 4.853], [9.99, 8.886, 5.984], [3.863, 9.089, 2.733], [8.0, 3.844, 6.435], [3.232, 1.637, 2.528], [7.376, 1.013, 1.652], [3.817, 0.734, 4.725], [0.898, 9.184, 2.992], [8.797, 10.164, 3.108], [5.06, 6.671, 9.192], [10.109, 10.693, 0.335], [6.289, 10.324, 4.181], [0.773, 5.348, 9.793], [4.613, 5.731, 1.081], [7.183, 9.841, 6.745], [9.702, 10.313, 8.33], [3.866, 3.852, 3.913], [1.267, 4.605, 7.009], [4.485, 0.279, 10.671], [0.269, 8.079, 9.839], [3.134, 4.831, 9.318], [0.081, 6.72, 7.736], [6.076, 4.06, 8.365], [6.861, 8.529, 1.928], [9.558, 5.454, 0.935], [6.921, 3.879, 0.201], [4.267, 3.092, 10.68], [9.317, 2.721, 10.611], [0.596, 1.049, 3.155], [9.579, 8.301, 1.261], [9.006, 1.901, 8.211], [6.375, 1.471, 7.24], [1.568, 2.743, 5.028], [8.904, 6.241, 6.025], [0.986, 1.781, 7.659], [1.414, 10.295, 9.154], [4.64, 6.737, 3.338], [3.73, 0.228, 7.411], [4.792, 8.79, 5.596], [6.887, 1.524, 9.74], [3.866, 2.996, 6.441], [3.5, 5.932, 6.687], [1.47, 10.581, 5.274]]}}, "structure_relaxed_by_dft": {"cubic_cell_side_angstrom": 10.703, "positions_angstrom": {"Al": [[4.462, 2.164, 3.731], [1.919, 4.103, 10.354]], "Hf": [[8.078, 8.012, 6.235], [1.984, 6.074, 8.199], [9.686, 6.492, 9.815], [2.502, 10.506, 3.293], [8.153, 5.032, 4.548], [5.373, 0.121, 6.047], [10.667, 1.237, 9.265], [9.947, 4.9, 6.988], [5.966, 3.375, 6.414], [0.819, 9.127, 0.809], [10.395, 2.518, 4.268], [3.464, 9.965, 9.359], [3.467, 7.352, 1.602], [4.486, 7.617, 7.185], [7.723, 0.274, 8.312], [5.273, 4.825, 2.884], [0.624, 5.451, 2.488], [10.388, 10.023, 4.371], [8.335, 9.997, 1.055], [5.682, 8.456, 3.675], [7.827, 3.26, 9.061], [0.29, 8.85, 7.969], [7.562, 1.097, 3.671], [5.061, 4.796, 9.976], [8.202, 6.973, 1.976], [2.398, 1.392, 6.393], [2.638, 4.476, 5.435], [6.759, 7.849, 9.168], [1.522, 2.11, 1.622], [5.583, 1.78, 0.532], [8.592, 3.674, 1.41]], "O": [[5.623, 2.733, 2.439], [10.063, 4.264, 5.084], [1.917, 0.061, 1.229], [8.987, 4.902, 8.77], [8.652, 7.797, 8.323], [7.273, 5.188, 2.503], [1.346, 2.41, 10.328], [2.484, 8.097, 7.907], [7.441, 9.653, 9.934], [6.138, 4.742, 4.831], [9.544, 6.133, 3.328], [5.118, 9.085, 8.539], [1.519, 7.037, 1.601], [7.36, 7.437, 4.325], [8.37, 3.04, 3.453], [1.711, 5.575, 4.07], [10.6, 3.379, 2.388], [7.672, 6.772, 10.613], [2.972, 8.522, 0.07], [6.462, 7.191, 7.165], [9.234, 1.03, 4.972], [1.999, 4.2, 1.407], [5.974, 1.948, 4.85], [9.975, 8.872, 5.984], [3.846, 9.067, 2.727], [7.98, 3.836, 6.475], [3.235, 1.632, 2.531], [7.413, 1.051, 1.631], [3.809, 0.74, 4.725], [0.893, 9.167, 2.987], [8.777, 10.138, 3.101], [5.041, 6.668, 9.168], [10.098, 10.677, 0.345], [6.256, 10.331, 4.141], [0.77, 5.337, 9.78], [4.604, 5.716, 1.085], [7.175, 9.826, 6.719], [9.68, 10.29, 8.344], [3.862, 3.842, 3.914], [1.27, 4.601, 7.004], [4.498, 0.261, 10.658], [0.288, 8.061, 9.822], [3.131, 4.83, 9.309], [0.089, 6.715, 7.724], [6.045, 4.058, 8.345], [6.835, 8.525, 1.909], [9.534, 5.434, 0.944], [6.907, 3.873, 0.179], [4.266, 3.084, 10.659], [9.314, 2.714, 10.562], [0.602, 1.033, 3.16], [9.557, 8.266, 1.235], [8.993, 1.892, 8.172], [6.36, 1.478, 7.232], [1.569, 2.737, 5.018], [8.884, 6.227, 6.015], [0.975, 1.787, 7.654], [1.41, 10.283, 9.14], [4.633, 6.721, 3.34], [3.729, 0.23, 7.401], [4.8, 8.782, 5.583], [6.882, 1.526, 9.713], [3.855, 2.995, 6.434], [3.491, 5.93, 6.663], [1.464, 10.566, 5.276]]}}, "run_times": ["melt and quench on the learned potential PET-MAD-S 1.6, 6 runs (98 to 101 atoms): 3,828 to 4,053 s each on 4 vCPUs (Intel Xeon).", "r²SCAN+rVV10 relaxation in VASP, 6 runs (98 to 101 atoms): 263 to 586 s each on 16 vCPUs (AMD EPYC, Intel Xeon).", "r²SCAN response to a field in VASP, 4 runs (98 to 101 atoms): 822 to 1,062 s each on 16 vCPUs (Intel Xeon).", "r²SCAN+rVV10 force constants in VASP, 4 runs (98 to 101 atoms): 561 to 976 s each on 16 vCPUs (AMD EPYC, Intel Xeon).", "r²SCAN+rVV10 elastic constants in VASP, 6 runs (98 to 101 atoms): 730 to 1,190 s each on 16 vCPUs (Intel Xeon).", "HSE06 levels in VASP, 4 runs (98 to 101 atoms): 156 to 300 s each on 16 vCPUs (AMD EPYC, Intel Xeon).", "r²SCAN optical spectrum in VASP, 4 runs (98 to 101 atoms): 431 to 806 s each on 16 vCPUs (AMD EPYC, Intel Xeon)."]}